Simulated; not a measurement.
{"formula": "RbCdAuS2", "space_group": "Pcca", "property": "lattice thermal conductivity", "of": {"temperature_K": 600}, "method": {"name": "the phonons' Boltzmann equation with three-phonon, four-phonon and isotope scattering, and wave-like tunnelling between branches, on forces from r²SCAN+rVV10", "program": "The DFT code, phono3py 4.13 and FourPhonon 1.3, with our own scripts for the force constants", "known_error": "In our tests near 300 K, some in PBEsol, crystals that were too anharmonic for this method or had imaginary modes came out at 0.3 to 4 times the measured value."}, "notes": ["Wavevectors q are in the reciprocal axes of the conventional cell.", "The values leave out spin–orbit coupling.", "The remaining notes are on the crystal's structure and ground state.", "The gap in r²SCAN+rVV10 is typically 20 to 30% too narrow, by our tests."], "caution": "Some of these results are doubtful; see the notes after them.", "values": {"conductivity_W_per_m_K": null}, "structure": {"cell": {"a": 13.787, "b": 5.622, "c": 6.868}, "sites": [["Rb", "4c", 0, 0.2866, 0.25], ["Cd", "4d", 0.25, 0, 0.0903], ["Au", "4e", 0.25, 0.5, 0.3461], ["S", "8f", 0.1343, 0.2019, 0.8418]], "relaxed_in": "r²SCAN+rVV10", "starting_structure": "a measured one from the Crystallography Open Database"}, "ground_state": {"method": "r²SCAN+rVV10", "program": "dft", "energy_above_hull_meV_per_atom": 3, "magnetic_order": "none"}, "notes_on_the_results": {"notes": ["The conductivity isn't settled, since in displacements as large as thermal motion's at 600 K the cubic forces are 34.7% of the harmonic ones, and we trust force constants of the lattice at rest only up to 30%. The fitted force constants give no imaginary phonon.", "Its phonons' widths are on average 12.5% of their frequencies, where we trust this perturbation theory only up to 8%. Without four-phonon scattering, whose calculated rates are unsure once they are so high, the mean width would be 6.6%. The solution itself came to 0.36 W/(m K), as a mean over directions. That and the figures below may be far off, and count as no values. In our tests, crystals that were too anharmonic mostly came out at 0.4 to 0.9 times their measured conductivities, but CuI at 4 times. The force constants were fitted to the forces in 70 randomly displaced supercells, with Born charges found by perturbation theory with r²SCAN.", "By direction, the solution came to 0.34 W/(m K) along a, 0.40 along b and 0.34 along c.", "The heat capacity is 1.53 MJ/(m³ K). In displacements as large as classical thermal motion's, the cubic forces are 35% of the harmonic ones. The strongest bonds set that figure, which says little of a loosely held atom. Over all the modes, most of which carry little heat, the phonons' widths are on average 12.5% of their frequencies, and would be 6.6% without four-phonon scattering. Four-phonon collisions make 33% of the scattering of those that carry the heat.", "Half of the heat is carried by phonons below 24 cm⁻¹, and nine tenths below 101, in a spectrum that reaches 350 and whose widest gap runs from 262 to 330. Half is carried by free paths of over 3.2 nm, in modes that hold 1.2% of the heat capacity. Half is carried by phonons that are faster than 1.2 km/s, and half by those that live longer than 2.4 ps. These medians follow whichever modes still carry the heat, so more scattering can raise them.", "By frequency, in steps of 25 cm⁻¹ from zero, the shares of the heat are 52, 26, 7, 5, 3, 0, 0, 1 and 4%, with 2% above 225. By branch, counted from the lowest at each wavevector, the first 6 carry 24, 14, 16, 6, 6 and 3%, and the other 54 together 32%.", "These are the 8 modes with the largest shares of the heat on this mesh of 405 wavevectors, each with its number of equivalent wavevectors, its frequency, speed and lifetime, and their joint share: branch 3 at q = (1/5, 0, 0), ×2, 13 cm⁻¹, 2.6 km/s, 19 ps, 3.9%; branch 1 at q = (0, 0, 1/9), ×2, 6 cm⁻¹, 1.2 km/s, 60 ps, 3.0%; branch 1 at q = (0, 1/9, 0), ×2, 8 cm⁻¹, 1.2 km/s, 37 ps, 2.6%; branch 3 at q = (0, 0, 1/9), ×2, 12 cm⁻¹, 2.2 km/s, 15 ps, 2.6%; branch 1 at q = (1/5, 0, 1/9), ×4, 9 cm⁻¹, 1.3 km/s, 22 ps, 2.2%; branch 3 at q = (0, 1/9, 0), ×2, 17 cm⁻¹, 2.4 km/s, 8.3 ps, 2.2%; branch 1 at q = (1/5, 1/9, 0), ×4, 10 cm⁻¹, 1.3 km/s, 14 ps, 1.8%; branch 4 at q = (1/5, 1/9, 1/9), ×8, 26 cm⁻¹, 2.3 km/s, 2.6 ps, 1.6%. The modes nearest Γ also stand for the longer waves that the mesh misses, so their shares, and those of the lowest frequencies, depend on the mesh. The four-phonon rates are sampled at random, so the lifetime and share of a mode that is scattered mostly that way can be far off.", "It would be 35% higher without four-phonon scattering, the same with one isotope of each element, and the same by relaxation times, which treat every collision as resisting the flow. Tunnelling between modes gives 47% of it, or 0.17 W/(m K), which is left out of the shares of the heat above. Our own correction for the longest sound waves, which phono3py's mesh samples poorly, gives 6% of the conductivity. In grains of 100 nm, whose walls scatter every phonon, it is 0.34 W/(m K), or 94% as much. That includes 0.17 W/(m K) of tunnelling, which was calculated again with the walls' scattering added to the modes' widths. Of the heat in those grains, tunnelling aside, half is carried below 26 cm⁻¹ and nine tenths below 103, and the lowest three branches carry 50%. With tunnelling, the conductivity within such a grain is 0.32 W/(m K) along a, 0.39 along b and 0.32 along c. Tunnelling isn't calculated again for the mean values without four-phonon scattering and with one isotope of each element, but is held at 0.17 W/(m K).", "By the fitted force constants, the lowest optical mode at Γ is 23 cm⁻¹, moving the atoms mostly along c, with 64% of its kinetic energy on Au, 23% on Cd and 12% on S; and the lowest mode of the waves that double the cell, at q = (0, 0, 1/2), is 15 cm⁻¹, with 38% of its kinetic energy on Au, 30% on Rb, 17% on Cd and 15% on S. Under 40 cm⁻¹ the fit can be off by tens of cm⁻¹, and can hide a weak instability. A mode can be low because its atoms are heavy, so these shares needn't show which atom is held most loosely.", "At 600 K its phonons are strongly damped. Heat then also shifts their frequencies, which is left out, and can change the value by a third or more.", "A separate calculation of its harmonic spectrum, by frozen waves, found no imaginary mode at its own wavevectors."]}, "run_times": {"this_property": ["Drawing of randomly displaced supercells: 2 s on 4 vCPUs (AMD EPYC).", "r²SCAN+rVV10 single point, 74 runs: from 14 s (100 atoms, 2 k-points) to 67 s (100 atoms, 8 k-points) on 16 vCPUs, summing to 37 min.", "r²SCAN DFPT permittivity and Born charges with their ground state (20 atoms, 36 k-points, further k-points of its own for the field's response): 49 s on 16 vCPUs (AMD EPYC).", "phono3py and FourPhonon, phonon Boltzmann transport with three-phonon scattering and randomly sampled four-phonon processes, after a fit of force constants to given forces (20 atoms, 405 three-phonon q-points): 4.0 min on 16 vCPUs (AMD EPYC).", "Together these used 11 vCPU-hours."]}}